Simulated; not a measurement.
{"formula": "TlBeCrS3", "space_group": "Cmcm", "property": "magnetic ground state among collinear orders", "method": {"name": "r²SCAN", "program": "dft", "known_error": "On insulators without a U in our tests, it told rightly whether a magnet has a net moment or is an antiferromagnet in 124 of 135, missed measured ordered moments by 0.4 μB on average, and gave an order to 9 of 22 that really have none. Its competing phases and elements may have used any of our builds. Put on one zero, their energies agreed within 0.13 meV per atom in nine of ten, but about one magnetic run in fifty ended in another state."}, "notes": ["The moments are spins alone, and a site's is that within a sphere whose radius is about 0.4 of its atom's shortest bond.", "The values with spin–orbit coupling rest on a further run, with no atom moved and the spins started along c. All the others leave it out."], "caution": "Some of these results are doubtful; see the notes after them.", "structure": {"cell": {"a": 3.542, "b": 14.252, "c": 9.364}, "sites": [["Tl", "4c", 0, 0.2567, 0.25], ["Be", "4c", 0, 0.536, 0.25], ["Cr", "4a", 0, 0, 0], ["S", "4c", 0, 0.9484, 0.25], ["S", "8f", 0, 0.3903, 0.5589]], "relaxed_in": "r²SCAN", "starting_structure": "a calculated one from the Open Quantum Materials Database"}, "values": {"magnetic_order": "antiferromagnetic", "kind_of_order_is_decided_in_this_method": true, "net_moment_μB_per_formula_unit": 0.0, "site_moments_μB": {"Cr": [2.77, -2.77]}, "with_spin_orbit": {"sizes_of_spin_moments_μB": {"Cr": 2.77}}, "without_it_on_the_same_k_points": {"sizes_of_spin_moments_μB": {"Cr": 2.77}}, "list_of_orders": [{"order": "the ground state's order (spins opposed in none of the Cr–Cr pairs at 3.54 Å, all at 4.68 Å and all at 7.35 Å)", "energy_meV_per_magnetic_atom": -6.2}, {"order": "spins opposed in none of the Cr–Cr pairs at 3.54 Å, all at 4.68 Å and none at 7.35 Å", "energy_meV_per_magnetic_atom": -4.5}, {"order": "spins opposed in none of the Cr–Cr pairs at 3.54 Å, half at 4.68 Å and none at 7.35 Å", "energy_meV_per_magnetic_atom": -0.3}, {"order": "parallel spins", "energy_meV_per_magnetic_atom": 0}]}, "ground_state": {"method": "r²SCAN", "program": "dft", "energy_above_hull_meV_per_atom": 41}, "notes_on_the_results": {"notes": ["By their coarse meshes of k-points, the list's energies can be several meV off.", "Spins are parallel out to 3.54 Å, and opposed in all of the Cr–Cr pairs at 4.68 Å and in all at 5.87 Å. The spins form alternating (011) layers, 3.9 Å apart. The pairs that S bridges at over 140° are Cr–S–Cr at 4.68 Å (145°), all opposed.", "This is the lowest state found from 12 collinear starts. The list's distances and energies, per Cr, are from rougher runs with fewer k-points, on the structure relaxed from parallel spins. With the two compared states relaxed and with the full k-points, this state lies 6.6 meV per Cr below parallel spins. The list leaves out further states, from 0.0 up.", "Without a U, the gap in r²SCAN of a compound with moments on an open d shell can be several times too narrow."]}}